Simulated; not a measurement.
{"molecule": "InHI2", "what": "The cross section and rate for the ionisation of hydridodiiodoindium by electrons, with its polarisability, in the gas", "formula": "HI2In", "about": "Each species is calculated as one molecule in vacuum, in its lowest form found. Molecules are chosen to fill series, and some have never been made.", "series": ["The ions of MHI2, in the gas", "The ions of InI2X, in the gas", "The ions of InHX2, in the gas", "The ions of InH₃₋ₙIₙ, in the gas", "The ions of InHIₙ, in the gas"], "method": {"structure": "The lowest form found of the neutral, a singlet, from starts that the learned potential OrbMol-v2 proposed. It was relaxed in ωB97X-D3(BJ), in PySCF.", "cross_section": "The binary-encounter-Bethe (BEB) model of Kim and Rudd (Phys. Rev. A 50, 3954), a formula with no fitted constant, on the binding and kinetic energies of Hartree–Fock orbitals from PySCF 2.15.1. Those are in def2-TZVP. The level with the largest share (70%) of the orbital that ωB97X-D3(BJ)'s ion lacks is moved to ωB97M-V's vertical ionisation energy, as is any that lies above that, and the others keep Hartree–Fock's energies, which are often too deep. The rates depend strongly on those levels, so they're rougher than the peak. It's the total over all the ions that a collision gives, but leaves out excitation followed by autoionisation. Orbitals of like energies are listed together. Atoms beyond Ne have that basis uncontracted, and SBKJC core potentials, after Huo and Kim (Chem. Phys. Lett. 319, 576). Ionisation from those cores is left out.", "on_G₀W₀'s_levels": "The same sum, on ωB97X-D3(BJ)'s orbitals in that basis, with their binding energies from PySCF's G₀W₀ (density-fitted, by analytic continuation), and with no level moved. Each estimates a band of the photoelectron spectrum, without spin–orbit coupling, though beyond about 20 eV a real band often breaks up into satellites. Levels that DFT puts deeper than 40 eV only keep DFT's energies, and are marked so. A level's make-up is Löwdin's, in the free atoms' orbitals.", "dipole_and_polarisability": "ωB97M-V without its VV10 term, in PySCF, with all electrons in x2c-TZVPPall and diffuse functions. The polarisability is the electronic part alone, from the dipole in small static fields."}, "checks_against_measurements": ["On 13 measured peak cross sections of main-group molecules (etchants, CO2 and halides of Si, Ga, Ge and Sn), BEB on Hartree–Fock's levels is off by a mean of 1.54 Å² (20.6%), and it misses the limits that were set beforehand (20% in values, 50% in their differences, and 85% of those with the right sign). Its mean signed error is -9.8%, and its largest is 3.71 Å². Its differences between related molecules are 38% off, and 10 of the 11 that are clearly not zero have the right sign. On those 13, BEB on G₀W₀'s levels is off by 22.7%, and misses the limits too. On 7 more (alcohols, oxides of nitrogen and C2H2), which are too few to judge, the two are off by 12.5% and 20.6%, or 16.1% and 19.5% with a rough value for SiMe4.", "The rates, and the cross sections away from the peak, aren't checked.", "On 240 measured photoelectron bands up to 20 eV, of 50 small closed-shell molecules with no metal (matched in order), G₀W₀ is off by a mean of 0.24 eV (1.6%) and at most 1.0 eV, which passes the limit of 3% that was set beforehand. On 58 measured first bands of closed shells, many with heavy atoms, G₀W₀ is off by a mean of 0.15 eV (1.3%) and at most 0.5 eV, which passes the limit of 3% that was set beforehand. Radicals' aren't checked.", "On 16 measured polarisabilities (of hydrides, halides, three metallocenes and OsO4), ωB97M-V is off by a mean of 0.31 Å³ (3.6%), which passes the limit of 6% that was set beforehand, as do its trends. It had no case like this one, so this counts as unchecked."], "vertical_ionisation_energy_eV": {"ωB97M-V": 9.46, "PBE0-D3(BJ)": 9.2, "r²SCAN-D4": 9.08, "B2GP-PLYP-D3(BJ)": 9.41, "CCSD(T)": 9.44}, "Hartree–Fock_orbitals_[binding_eV,kinetic_eV,electrons]": [[10.1, 14.3, 2, "moved to the ionisation energy"], [10.3, 13.5, 2], [10.3, 15.3, 2], [10.7, 12.4, 2], [11.4, 15.7, 2], [12.1, 15.3, 2], [15.2, 16.1, 2], [23.9, 14.9, 2], [24.3, 13.0, 2], [29.6, 120.7, 10], [99.0, 89.6, 6], [146.3, 59.7, 2]], "BEB_cross_section_Å²": {"10 eV": 0.121, "12 eV": 1.53, "15 eV": 4.4, "20 eV": 8.14, "30 eV": 12.1, "50 eV": 14.4, "70 eV": 14.3, "100 eV": 13.3, "200 eV": 9.93, "500 eV": 5.67, "1000 eV": 3.42}, "its_peak": {"eV": 58, "Å²": 14.5}, "BEB_rate_coefficient_for_Maxwellian_electrons_m³_per_s": {"kT = 2 eV": {"value": 7.4e-16, "with_the_methods'_highest_and_lowest_ionisation_energies": [7.4e-16, 8.1e-16]}, "kT = 3 eV": {"value": 5.4e-15, "with_the_methods'_highest_and_lowest_ionisation_energies": [5.4e-15, 5.7e-15]}, "kT = 5 eV": {"value": 3e-14, "with_the_methods'_highest_and_lowest_ionisation_energies": [3e-14, 3.1e-14]}, "kT = 10 eV": {"value": 1.3e-13, "with_the_methods'_highest_and_lowest_ionisation_energies": [1.3e-13, 1.3e-13]}}, "on_G₀W₀'s_levels": {"G₀W₀_levels_[binding_eV,kinetic_eV,electrons,make-up]": [[9.8, 14.2, 4, "99% I 5p"], [9.9, 16.1, 2, "89% I 5p"], [10.3, 12.7, 2, "88% I 5p"], [11.0, 16.2, 2, "85% I 5p"], [11.6, 15.7, 2, "49% I 5p, 25% H 1s"], [14.5, 17.1, 2, "41% In 5s, 25% I 5p"], [20.7, 19.0, 2, "82% I 5s"], [21.2, 16.3, 2, "81% I 5s"], [25.7, 117.8, 10, "97% In 4d"], [86.6, 89.9, 6, "100% In 4p", "DFT's"], [129.8, 60.5, 2, "99% In 4s", "DFT's"]], "BEB_cross_section_Å²": {"10 eV": 0.0956, "12 eV": 1.86, "15 eV": 4.89, "20 eV": 8.75, "30 eV": 13.1, "50 eV": 15.5, "70 eV": 15.4, "100 eV": 14.2, "200 eV": 10.7, "500 eV": 6.09, "1000 eV": 3.67}, "its_peak": {"eV": 56, "Å²": 15.6}, "BEB_rate_coefficient_for_Maxwellian_electrons_m³_per_s": {"kT = 2 eV": 8.4e-16, "kT = 3 eV": 6e-15, "kT = 5 eV": 3.3e-14, "kT = 10 eV": 1.4e-13}, "agreement": "Its first level, at 9.71 eV, is within 1% of ωB97M-V's vertical ionisation energy without its spin–orbit shift. Its peak is 8% above that on Hartree–Fock's levels, and its rate at kT = 3 eV is 12% above theirs."}, "in_ωB97M-V": {"dipole_moment_D": 1.51, "mean_polarisability_Å³": 16.2}, "atoms_in_ωB97X-D3(BJ)_Å": "In 0.000 0.000 0.000; H -1.131 -0.708 -1.052; I 2.525 -0.648 -0.002; I -0.653 1.820 1.749", "run_times": ["ωB97X-D3(BJ) relaxations of a neutral species, with its vibrations, and its single points in four functionals and with spin–orbit coupling, and its ions at that structure, its Hartree–Fock orbitals and its dipole in small fields, in PySCF (4 atoms): 240 s on 8 vCPUs (Intel Xeon).", "ωB97X-D3(BJ) single points of a neutral and its cation, with the neutral's Hartree–Fock orbitals and G0W0 levels, in PySCF (4 atoms): 65 s on 4 vCPUs (AMD EPYC)."]}